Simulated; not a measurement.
{"formula": "FePd4In", "space_group": "C2/m", "property": "orbital make-up of the electronic states", "method": {"name": "r²SCAN, with Löwdin's projections of the states", "program": "our DFT code", "known_error": "In our tests on 61 crystals, our DFT code and VASP agreed within 0.05 eV on a centre and 1 point on a share nine times in ten, but another choice of orbitals often changes a share by 10 to 60% of itself, and typically moves a centre by 0.1 eV, or by 0.3 for an early metal's d and 0.7 for a metal's p."}, "notes": ["Our DFT code projects the states on free atoms' orbitals, made orthogonal by Löwdin's method, and our own script averages over energy, so counts and shares are approximate.", "A shell's centre is the mean energy of the middle 80% of its filled states, over all its element's atoms, and its marks are the means around their 10% and 90% points. Its count includes its share of the bonds, so a formally empty shell has one too.", "Energies are from the Fermi level, and states are counted down to −12 eV, or −17 for In 5s and In 5p. A shell may have gaps between its marks, so its centre is a mean and needn't be a level. Weight in a distant band can pull a mark far out, and the centre too.", "Densities of states are of both spins, and are converged to about 5%, except beside narrow peaks and in dips. Those at the Fermi level are averaged over about 0.1 eV, so beside a steep edge they take in its tail.", "The rest of the states lies in shells that aren't named, such as most elements' outer s, or in no orbital, as between the atoms. Most metals' empty p shells aren't projected on, so their neighbours' counts and shares take in part of that weight.", "These states are calculated without spin–orbit coupling, which would split In 5p.", "The remaining notes are on the crystal's structure and ground state.", "r²SCAN puts the magnetic metals Cr, Fe and Co too low in energy beside many of their compounds, so one that has been made can seem unstable, most of all where that element is among its competing phases.", "r²SCAN can give a metal moments that are too large, or that the real one lacks, and can choose the wrong order."], "structure": {"cell": {"a": 4.711, "b": 8.596, "c": 4.686, "beta": 104.01}, "sites": [["Fe", "2a", 0, 0, 0], ["Pd", "4g", 0, 0.3352, 0], ["Pd", "4h", 0, 0.1603, 0.5], ["In", "2d", 0, 0.5, 0.5]], "relaxed_in": "r²SCAN", "starting_structure": "a calculated one from the Alexandria database"}, "values": {"filled_shells": {"Fe 3d": {"electrons_per_atom": 6.4, "centre_eV": -3.69, "lower_mark_eV": -5.1, "upper_mark_eV": -0.9}, "Pd 4d": {"electrons_per_atom": 9.4, "centre_eV": -2.83, "lower_mark_eV": -4.7, "upper_mark_eV": -1.1}, "In 5s": {"electrons_per_atom": 1.1, "centre_eV": -6.6, "lower_mark_eV": -8.1, "upper_mark_eV": -1.8}, "In 5p": {"electrons_per_atom": 2.2, "centre_eV": -3.66, "lower_mark_eV": -5.7, "upper_mark_eV": -0.6}}, "states_at_the_fermi_level_per_eV_per_atom": 0.53, "mean_states_per_eV_per_atom_in_ranges_from_the_fermi_level": {"−1.5 to 0 eV": 1.07, "−0.3 to 0 eV": 0.54, "0 to 0.3 eV": 0.55, "0 to 1.5 eV": 0.61}, "shares_at_the_fermi_level_percent": {"Pd 4d": 35, "Fe 3d": 34, "In 5p": 11, "In 5s": 3, "the rest": 17}, "states_at_the_fermi_level_per_eV_per_atom_of_its_element": {"Fe 3d": 1.1, "Pd 4d": 0.28, "In 5s": 0.085, "In 5p": 0.34}}, "ground_state": {"method": "r²SCAN", "program": "our DFT code", "energy_above_hull_meV_per_atom": 75, "magnetic_order": "ferromagnetic"}, "notes_on_the_results": {"notes": ["Within 1.5 eV of the Fermi level the density of states, per eV and atom and averaged over about 0.1 eV, is highest (1.92) at −1.05 eV. Within 1.5 eV of the Fermi level it is lowest (0.46) at +0.55 eV."]}, "run_times": {"this_property": ["Our DFT code, r²SCAN single point with density of states (6 atoms, 648 k-points, 3,840-point k-mesh for the density of states, spin-polarised): 73 s on 16 vCPUs (AMD EPYC)."]}}